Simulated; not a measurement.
{"formula": "CuNi2Ti3(PO4)6", "space_group": "P1", "property": "electric field gradients and quadrupole couplings", "method": {"name": "r²SCAN+U (U = 3 eV on Cu, 2.4 eV on Ni and 1.4 eV on Ti)", "program": "our DFT code", "known_error": "In our tests on 74 crystals, none a known magnet or with a U, 83 quadrupole couplings lay typically 10% from the measured ones, but small ones can be far off, and in four salts with nearly degenerate d orbitals Fe's Mössbauer splittings were mostly 1.6 to 3 times too large."}, "notes": ["The gradients are for atoms at rest. Vzz is the tensor's principal value of largest size. A coupling is the size of eQVzz/h, for the isotope's tabulated quadrupole moment Q (Stone, IAEA, INDC(NDS)-0833, 2021). A site's number counts its element's sites in the structure's order.", "The gradients are those of the magnetic state, whose order, uneven filling of the orbitals or slight distortion can give a site a gradient or an asymmetry that the structure's symmetry forbids. Where it makes a site's atoms differ, the largest is given. An NQR line leaves out the hyperfine field of that order, which would split it.", "The remaining notes are on the crystal's structure and ground state.", "In our tests on ten oxides and oxychlorides of divalent Cu, the gap in r²SCAN with a U missed measured ones by 0.4 eV on average, and was from 1.0 too narrow to 0.4 too wide.", "r²SCAN+U can choose the wrong magnetic order, or give one to a crystal that really has none.", "Where Cu is beyond divalent, the gap and the moments can be false: r²SCAN with a U gave both to LaCuO₃, whose films are paramagnetic metals (Wang et al., arXiv:2504.07369, 2025).", "With a U, an order of the d orbitals can distort a crystal far more than it really does."], "caution": "Some of these results are doubtful; see the notes after them.", "values": {"sites": {"Cu": {"Vzz_1e21_V_per_m2": 30.4, "asymmetry": 0.08, "Vzz_axis": "towards a neighbouring O", "isotope": "63Cu", "quadrupole_coupling_size_MHz": 162, "highest_NQR_line_MHz": 81.0}, "Ni1": {"Vzz_1e21_V_per_m2": -1.55, "asymmetry": 0.82, "isotope": "61Ni", "quadrupole_coupling_size_MHz": 6.07, "highest_NQR_line_MHz": 3.36}, "Ni2": {"Vzz_1e21_V_per_m2": 1.4, "asymmetry": 0.91, "isotope": "61Ni", "quadrupole_coupling_size_MHz": 5.47, "highest_NQR_line_MHz": 3.09}, "Ti1": {"Vzz_1e21_V_per_m2": -0.87, "asymmetry": 0.33, "isotope": "49Ti", "quadrupole_coupling_size_MHz": 5.18, "highest_NQR_line_MHz": 1.1}, "Ti2": {"Vzz_1e21_V_per_m2": 1.4, "asymmetry": 0.64, "isotope": "49Ti", "quadrupole_coupling_size_MHz": 8.35, "highest_NQR_line_MHz": 1.71}, "Ti3": {"Vzz_1e21_V_per_m2": -1.16, "asymmetry": 0.8, "isotope": "49Ti", "quadrupole_coupling_size_MHz": 6.92, "highest_NQR_line_MHz": 1.38}, "P1": {"Vzz_1e21_V_per_m2": -3.71, "asymmetry": 0.26}, "P2": {"Vzz_1e21_V_per_m2": -2.8, "asymmetry": 0.71}, "P3": {"Vzz_1e21_V_per_m2": -2.97, "asymmetry": 0.37}, "P4": {"Vzz_1e21_V_per_m2": 1.98, "asymmetry": 0.98}, "P5": {"Vzz_1e21_V_per_m2": -3.79, "asymmetry": 0.21}, "P6": {"Vzz_1e21_V_per_m2": -2.92, "asymmetry": 0.64}, "O1": {"Vzz_1e21_V_per_m2": 9.02, "asymmetry": 0.24, "isotope": "17O", "quadrupole_coupling_size_MHz": 5.58, "highest_NQR_line_MHz": 1.66}, "O2": {"Vzz_1e21_V_per_m2": 9.58, "asymmetry": 0.83, "isotope": "17O", "quadrupole_coupling_size_MHz": 5.93, "highest_NQR_line_MHz": 1.61}, "O3": {"Vzz_1e21_V_per_m2": 10.2, "asymmetry": 0.44, "isotope": "17O", "quadrupole_coupling_size_MHz": 6.33, "highest_NQR_line_MHz": 1.84}, "O4": {"Vzz_1e21_V_per_m2": 9.75, "asymmetry": 0.03, "isotope": "17O", "quadrupole_coupling_size_MHz": 6.04, "highest_NQR_line_MHz": 1.81}, "O5": {"Vzz_1e21_V_per_m2": 10.5, "asymmetry": 0.21, "isotope": "17O", "quadrupole_coupling_size_MHz": 6.5, "highest_NQR_line_MHz": 1.93}, "O6": {"Vzz_1e21_V_per_m2": 9.58, "asymmetry": 0.64, "isotope": "17O", "quadrupole_coupling_size_MHz": 5.93, "highest_NQR_line_MHz": 1.67}, "O7": {"Vzz_1e21_V_per_m2": 9.62, "asymmetry": 0.76, "isotope": "17O", "quadrupole_coupling_size_MHz": 5.95, "highest_NQR_line_MHz": 1.64}, "O8": {"Vzz_1e21_V_per_m2": 9.84, "asymmetry": 0.05, "isotope": "17O", "quadrupole_coupling_size_MHz": 6.09, "highest_NQR_line_MHz": 1.83}, "O9": {"Vzz_1e21_V_per_m2": 9.52, "asymmetry": 0.02, "isotope": "17O", "quadrupole_coupling_size_MHz": 5.9, "highest_NQR_line_MHz": 1.77}, "O10": {"Vzz_1e21_V_per_m2": 9.82, "asymmetry": 0.69, "isotope": "17O", "quadrupole_coupling_size_MHz": 6.08, "highest_NQR_line_MHz": 1.69}, "O11": {"Vzz_1e21_V_per_m2": 9.73, "asymmetry": 0.78, "isotope": "17O", "quadrupole_coupling_size_MHz": 6.02, "highest_NQR_line_MHz": 1.65}, "O12": {"Vzz_1e21_V_per_m2": 9.81, "asymmetry": 0.1, "isotope": "17O", "quadrupole_coupling_size_MHz": 6.07, "highest_NQR_line_MHz": 1.82}, "O13": {"Vzz_1e21_V_per_m2": 9.71, "asymmetry": 0.07, "isotope": "17O", "quadrupole_coupling_size_MHz": 6.01, "highest_NQR_line_MHz": 1.8}, "O14": {"Vzz_1e21_V_per_m2": 9.74, "asymmetry": 0.69, "isotope": "17O", "quadrupole_coupling_size_MHz": 6.03, "highest_NQR_line_MHz": 1.68}, "O15": {"Vzz_1e21_V_per_m2": 9.73, "asymmetry": 0.67, "isotope": "17O", "quadrupole_coupling_size_MHz": 6.02, "highest_NQR_line_MHz": 1.68}, "O16": {"Vzz_1e21_V_per_m2": 10.1, "asymmetry": 0.09, "isotope": "17O", "quadrupole_coupling_size_MHz": 6.27, "highest_NQR_line_MHz": 1.88}, "O17": {"Vzz_1e21_V_per_m2": 9.37, "asymmetry": 0.06, "isotope": "17O", "quadrupole_coupling_size_MHz": 5.8, "highest_NQR_line_MHz": 1.74}, "O18": {"Vzz_1e21_V_per_m2": 10.1, "asymmetry": 0.77, "isotope": "17O", "quadrupole_coupling_size_MHz": 6.23, "highest_NQR_line_MHz": 1.71}, "O19": {"Vzz_1e21_V_per_m2": 9.57, "asymmetry": 0.72, "isotope": "17O", "quadrupole_coupling_size_MHz": 5.93, "highest_NQR_line_MHz": 1.64}, "O20": {"Vzz_1e21_V_per_m2": 8.99, "asymmetry": 0.25, "isotope": "17O", "quadrupole_coupling_size_MHz": 5.56, "highest_NQR_line_MHz": 1.65}, "O21": {"Vzz_1e21_V_per_m2": 10.0, "asymmetry": 0.1, "isotope": "17O", "quadrupole_coupling_size_MHz": 6.21, "highest_NQR_line_MHz": 1.86}, "O22": {"Vzz_1e21_V_per_m2": 10.4, "asymmetry": 0.39, "isotope": "17O", "quadrupole_coupling_size_MHz": 6.41, "highest_NQR_line_MHz": 1.87}, "O23": {"Vzz_1e21_V_per_m2": 9.54, "asymmetry": 0.68, "isotope": "17O", "quadrupole_coupling_size_MHz": 5.9, "highest_NQR_line_MHz": 1.65}, "O24": {"Vzz_1e21_V_per_m2": 9.87, "asymmetry": 0.04, "isotope": "17O", "quadrupole_coupling_size_MHz": 6.11, "highest_NQR_line_MHz": 1.83}}}, "structure": {"cell": {"a": 8.351, "b": 8.369, "c": 8.441, "alpha": 61.26, "beta": 60.98, "gamma": 61.68}, "sites": [["Cu", "1a", 0, 0, 0], ["Ni", "1a", 0.3601, 0.3624, 0.3524], ["Ni", "1a", 0.8618, 0.8658, 0.8522], ["Ti", "1a", 0.2132, 0.2173, 0.2041], ["Ti", "1a", 0.5057, 0.506, 0.4946], ["Ti", "1a", 0.7162, 0.7198, 0.7084], ["P", "1a", 0.1073, 0.81, 0.3966], ["P", "1a", 0.3137, 0.6097, 0.8962], ["P", "1a", 0.3998, 0.1085, 0.8063], ["P", "1a", 0.6098, 0.9113, 0.3057], ["P", "1a", 0.8097, 0.4067, 0.0952], ["P", "1a", 0.9052, 0.317, 0.5972], ["O", "1a", 0.0461, 0.8304, 0.2484], ["O", "1a", 0.1055, 0.3052, 0.4377], ["O", "1a", 0.1212, 0.7616, 0.8936], ["O", "1a", 0.1766, 0.9773, 0.3426], ["O", "1a", 0.2418, 0.0457, 0.8432], ["O", "1a", 0.2678, 0.6123, 0.4284], ["O", "1a", 0.3009, 0.4504, 0.0942], ["O", "1a", 0.3561, 0.1783, 0.9671], ["O", "1a", 0.3847, 0.5243, 0.7393], ["O", "1a", 0.4273, 0.2684, 0.6073], ["O", "1a", 0.4491, 0.1081, 0.2913], ["O", "1a", 0.4747, 0.6806, 0.8532], ["O", "1a", 0.5294, 0.7533, 0.3619], ["O", "1a", 0.5995, 0.9502, 0.7966], ["O", "1a", 0.6115, 0.4324, 0.2599], ["O", "1a", 0.6716, 0.8667, 0.4708], ["O", "1a", 0.753, 0.38, 0.5085], ["O", "1a", 0.7703, 0.9136, 0.113], ["O", "1a", 0.8026, 0.608, 0.9388], ["O", "1a", 0.8353, 0.2586, 0.0292], ["O", "1a", 0.8568, 0.4825, 0.663], ["O", "1a", 0.9027, 0.1251, 0.7505], ["O", "1a", 0.9467, 0.8074, 0.5956], ["O", "1a", 0.9768, 0.3547, 0.1625]], "relaxed_in": "r²SCAN+U (U = 3 eV on Cu, 2.4 eV on Ni and 1.4 eV on Ti)", "starting_structure": "a calculated one from the Materials Project"}, "ground_state": {"method": "r²SCAN+U", "program": "our DFT code", "energy_above_hull_meV_per_atom": 36, "magnetic_order": "ferromagnetic", "kind_of_order_is_decided_in_this_method": false}, "notes_on_the_results": {"notes": ["By Löwdin's projections, Cu's d orbitals hold 9.15 electrons, and dxy + dx²−y² − (dxz + dyz)/2 − dz² is +0.78, with z along the axis of Vzz. These counts move charge from anions to cations, so they compare only between sites with like neighbours, and to about 0.03 electron. A positive imbalance makes Vzz more positive, but uneven p orbitals, which aren't counted, often outweigh it.", "The gradient at Ni1 and Ni2 is less sure than the known error says. In our repeats of gradients over 0.3 × 10²¹ V/m² that passed our other checks, our DFT code's and VASP's sizes differed by over a quarter at 17 of 48 sites of Ni and 12 of 44 of Ir, against 4% of all others.", "Where the asymmetry is near 1, Vzz's sign and axis say little.", "The remaining notes are on the crystal's structure and ground state.", "The crystal's relaxation began in space group R3 with 36 atoms in the primitive cell, and didn't keep that symmetry.", "The magnetic order is undecided, since the lowest states are too close to rank with confidence.", "The electrons with a U may settle in several states, and this is the lowest that a search found in this cell."]}, "run_times": {"this_property": ["Our DFT code, r²SCAN+U single point with electric field gradients (36 atoms, 120 k-points, spin-polarised): 3.2 min on 16 vCPUs (AMD EPYC).", "Our DFT code, r²SCAN+U single point (36 atoms, 120 k-points, spin-polarised): 4.0 min on 16 vCPUs (AMD EPYC).", "Together these used 1.9 vCPU-hours."]}}